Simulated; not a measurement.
{"formula": "Zr3Fe8Ir", "space_group": "R3m", "property": "Mössbauer parameters", "of": {"nucleus": "193Ir"}, "method": {"name": "r²SCAN", "program": "dft", "known_error": "These runs use the DFT code's usual PAW data, as the ground state did."}, "notes": ["The hyperfine field rests on the calculated magnetic order, leaves out its orbital and dipolar parts, which can be as large, and isn't given as a value. It has hardly been tested at this nucleus, and may be several times off.", "Spin–orbit coupling is left out, which can move the gradients at and beside Ir. In our tests it moved some heavy elements' by next to nothing, and Bi's in Bi₂Se₃ by over half.", "The gradients are those of the magnetic state, whose order, uneven filling of the orbitals or slight distortion can give a site a gradient or an asymmetry that the structure's symmetry forbids.", "The line was fitted to shifts from −2.26 to +0.26 mm/s, so one outside that range may be further off.", "The remaining notes are on the crystal's structure and ground state.", "r²SCAN puts the magnetic metals Cr, Fe and Co too low in energy beside many of their compounds, so one that has been made can seem unstable, most of all where that element is among its competing phases.", "The magnetic orders were compared without spin–orbit coupling, which is strong on Ir, and can change which is lowest.", "r²SCAN can give a metal moments that are too large, or that the real one lacks, and can choose the wrong order."], "structure": {"cell": {"a": 4.944, "c": 24.284}, "sites": [["Zr", "3a", 0, 0, 0], ["Zr", "3a", 0, 0, 0.1285], ["Zr", "3a", 0, 0, 0.5102], ["Fe", "3a", 0, 0, 0.3167], ["Fe", "3a", 0, 0, 0.8168], ["Fe", "9b", 0.1669, 0.8331, 0.3994], ["Fe", "9b", 0.1673, 0.8327, 0.901], ["Ir", "3a", 0, 0, 0.6309]], "relaxed_in": "r²SCAN", "starting_structure": "a calculated one from the Alexandria database"}, "values": {"sites": {"Ir": {"isomer_shift_mm_per_s": 0.34, "quadrupole_splitting_mm_per_s": -0.12, "Vzz_1e21_V_per_m2": -0.77, "asymmetry": 0, "Vzz_axis": "along c (towards a neighbouring Zr)", "contact_hyperfine_field_T": null}}}, "ground_state": {"method": "r²SCAN", "program": "dft", "energy_above_hull_meV_per_atom": 57, "magnetic_order": "ferrimagnetic"}, "notes_on_the_results": {"notes": ["The parameters are for atoms at rest. Velocities are for the γ ray of 73 keV. The splitting has the sign of eQVzz, for the ground level's tabulated quadrupole moment Q of +751 mb (Stone, IAEA, INDC(NDS)-0833, 2021).", "At Ir, a coarser mesh of k-points changes the quadrupole splitting by 0.02 mm/s.", "At Ir the calculation gives a contact hyperfine field of +2.5 T, counted as positive along the crystal's net spin moment.", "By Löwdin's projections in the DFT code, Ir's d orbitals hold 8.04 electrons, and dxy + dx²−y² − (dxz + dyz)/2 − dz² is −0.01, with z along the axis of Vzz. These counts move charge from anions to cations, so they compare only between sites with like neighbours, and to about 0.03 electron. A positive imbalance makes Vzz more positive, but uneven p orbitals, which aren't counted, often outweigh it.", "The isomer shift is against Ir metal, from the density at the nucleus by a straight line that is fitted to the measured shifts of 7 sites. So few sites make the known error itself unsure, and five of them are complex ions, which we calculated in salts of our own choice."]}, "run_times": {"this_property": ["r²SCAN single point with electric field gradients (12 atoms, 1,323 k-points, spin-polarised): 86 s on 16 vCPUs (Intel Xeon).", "r²SCAN single point with electric field gradients on a coarser k-mesh as a check (12 atoms, 500 k-points, spin-polarised): 3.4 min on 4 vCPUs (Intel Xeon).", "r²SCAN single point (12 atoms, 500 k-points, spin-polarised): 47 s on 16 vCPUs (Intel Xeon).", "Together these used 49 vCPU-minutes."]}}